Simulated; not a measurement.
{"formula": "Ti2TaZn6", "space_group": "P6/mmm", "property": "relaxed structure and formation energy", "method": {"name": "r²SCAN", "program": "dft", "known_error": "On alloys and other crystals with few anions or none in our tests, it missed measured formation enthalpies by 0.05 eV per atom and volumes by 1.5% on average. Its competing phases and elements may have used any of our builds. Put on one zero, their energies agreed within 0.13 meV per atom in nine of ten, but about one magnetic run in fifty ended in another state."}, "notes": ["A learned potential took the relaxation's first steps, and DFT finished it. No distortion of lower symmetry was looked for, except any that an order of spins or orbitals brings, so the crystal may be unstable against one.", "The values with spin–orbit coupling rest on a further run, with no atom moved and the spins started along c. All the others leave it out.", "The hull is built from a list of measured and predicted phases of these elements, in the same method. Most of those were relaxed by a learned potential and then loosely by DFT, which in a few left the potential's cell as it was.", "In our tests the cohesive energies of 22 transition metals missed by 0.4 eV per atom on average, and a compound carries its elements' errors in proportion.", "The states at the Fermi level are averaged over about 0.1 eV.", "The formation energy is relative to ω-Ti (lower in r²SCAN than its usual form), bcc Ta and hcp Zn.", "Our list of phases has no other structure of this formula, so none was compared."], "caution": "Some of these results are doubtful; see the notes after them.", "structure": {"cell": {"a": 7.299, "c": 2.919}, "sites": [["Ti", "2c", "1/3", "2/3", 0], ["Ta", "1a", 0, 0, 0], ["Zn", "6k", 0.3339, 0, 0.5]], "relaxed_in": "r²SCAN", "before_relaxation": {"source": "a calculated one from the Alexandria database", "space_group": "P6/mmm", "cell": {"a": 7.397, "c": 2.921}, "sites": [["Ti", "2c", "1/3", "2/3", 0], ["Ta", "1a", 0, 0, 0], ["Zn", "6k", 0.3343, 0, 0.5]]}}, "values": {"formation_energy_eV_per_atom": -0.16, "energy_above_hull_meV_per_atom": 87, "cohesive_energy_eV_per_atom": 3.07, "band_gap_eV": 0.0, "states_at_fermi_level_per_eV_per_atom": 0.55, "unenhanced_sommerfeld_coefficient_mJ_per_K2_per_mol_of_atoms": 1.29, "density_g_per_cm3": 8.25, "volume_Å3_per_atom": 14.96, "magnetic_order": "antiferromagnetic", "kind_of_order_is_decided_in_this_method": false, "net_moment_μB_per_formula_unit": 0.0, "formation_energy_with_spin_orbit_eV_per_atom": -0.161, "band_gap_with_spin_orbit_eV": 0.0, "states_at_fermi_level_with_spin_orbit_per_eV_per_atom": 0.54, "dimensions_of_bonding": 3, "is_polar": false, "nearest_neighbours_Å": {"Zn–Zn": 2.43, "Ta–Zn": 2.84, "Ti–Zn": 2.84}, "neighbours": {"Ti": "12 Zn at 2.84 Å and 2 Ti at 2.92 Å", "Ta": "12 Zn at 2.84 Å and 2 Ta at 2.92 Å", "Zn": "5 Zn (1 at 2.43, 2 at 2.44 and 2 at 2.92 Å), 4 Ti at 2.84 Å and 2 Ta at 2.84 Å"}, "lowest_mixture_of_other_formulas": [{"formula": "TiZn2", "space_group": "P6_3/mmc", "share_of_atoms": 0.667, "formation_energy_eV_per_atom": -0.29, "structure_is_from": "the Materials Project"}, {"formula": "TaZn2", "space_group": "P6_3/mmc", "share_of_atoms": 0.333, "formation_energy_eV_per_atom": -0.16, "structure_is_from": "the Materials Project"}], "energy_above_that_mixture_meV_per_atom": 87}, "notes_on_the_results": {"notes": ["The magnetic order is undecided, since the lowest states are too close to rank with confidence. DFT often gives a metal weak moments that the real one lacks, so this one's may not be real."]}, "run_times": {"relaxation_and_ground_state": ["The learned potential PET-MAD, first guess at the structure, which DFT may not use (9 atoms): 14 s on 4 vCPUs (AMD EPYC).", "r²SCAN single point, 9 runs (9 atoms): from 11 s (504 k-points, light settings) to 39 s (816 k-points, spin-polarised) on 4 vCPUs (AMD EPYC), summing to 3.4 min.", "r²SCAN single point, 3 runs (18 atoms, spin-polarised): from 16 s to 27 s (both of those: 252 k-points, light settings) on 16 vCPUs (AMD EPYC), summing to 67 s.", "r²SCAN relaxation, 4 runs (9 atoms, spin-polarised): from 12 s (325 k-points, 5 steps) to 21 s (816 k-points, 4 steps) on 16 vCPUs (AMD EPYC), summing to 62 s.", "r²SCAN single point, 5 runs (spin-polarised, light settings): from 25 s (18 atoms, 252 k-points) to 89 s (36 atoms, 144 k-points) on 16 vCPUs (AMD EPYC), summing to 4.5 min.", "r²SCAN single point with band energies (18 atoms, 408 k-points, bands at 170 k-points, spin-polarised): 57 s on 16 vCPUs (AMD EPYC).", "r²SCAN single point with density of states (18 atoms, 72 k-points, 576-point k-mesh for the density of states, spin-polarised): 26 s on 16 vCPUs (AMD EPYC).", "r²SCAN+SOC single point with density of states (18 atoms, 72 k-points, 576-point k-mesh for the density of states): 1.8 min on 16 vCPUs (AMD EPYC).", "Together these used 2.9 vCPU-hours."]}}